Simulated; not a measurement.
{"formula": "CeInSe2", "space_group": "R-3m", "property": "refractive index and optical absorption", "method": {"name": "r²SCAN+rVV10 by independent particles, moved to HSE06's gap, without excitons, local fields, phonons or spin–orbit coupling", "program": "dft", "known_error": "We have no test on magnets, and in our tests on 54 other crystals with direct gaps over 1.2 eV, it missed the refractive index measured below the gap by 3% on average."}, "notes": ["In a magnet one shift for all transitions is crude, and those within an ion's own shell, which colour many such crystals, are missing. r²SCAN+rVV10 misplaces the f levels of Ce, so the transitions from or to them are unreliable.", "Spin–orbit coupling, which is left out, splits a partly filled f shell, and may change the gap and this spectrum markedly.", "The onsets share the error of HSE06's gap. We have no test on such magnets, and in our tests on 44 magnetic insulators of 3d metals HSE06 missed the measured gap by 0.7 eV on average.", "The remaining notes are on the crystal's structure and ground state.", "r²SCAN leaves the 4f electron of trivalent Ce at the Fermi level, which can make an insulator a metal. A partly filled 4f shell has several states in r²SCAN, and a calculation can end in one that is up to 0.1 eV per atom above the lowest.", "r²SCAN+rVV10 can choose the wrong magnetic order, or give one to a crystal that really has none."], "caution": "Some of these results are doubtful; see the notes after them.", "values": {"refractive_index_at_long_wavelengths": 2.76, "electronic_permittivity": 7.6, "refractive_index_at_589_nm": 3.06, "refractive_index_at_589_nm_by_polarisation": {"across c": 3.03, "along c": 3.11}, "birefringence_at_long_wavelengths": 0.048, "birefringence_at_589_nm": 0.084, "abbe_number": null, "onset_of_direct_absorption_at_1_per_μm_eV": 1.74, "onset_above_band_gap_eV": 0.27, "onset_of_direct_absorption_at_10_per_μm_eV": 2.95, "direct_absorption_at_589_nm_per_μm": 1.2, "efficiency_of_an_ideal_solar_cell_0.5_μm_thick_by_direct_absorption_percent": 18.2}, "structure": {"cell": {"a": 4.303, "c": 22.853}, "sites": [["Ce", "3a", 0, 0, 0], ["In", "3b", 0, 0, 0.5], ["Se", "6c", 0, 0, 0.2612]], "relaxed_in": "r²SCAN+rVV10", "starting_structure": "a calculated one from the Open Quantum Materials Database"}, "ground_state": {"method": "r²SCAN+rVV10", "program": "dft", "energy_above_hull_meV_per_atom": 81, "magnetic_order": "antiferromagnetic", "kind_of_order_is_decided_in_this_method": false}, "notes_on_the_results": {"notes": ["Every transition is moved up by 0.73 eV, which makes the least direct gap 1.66 eV, as in HSE06. The band gap in HSE06 is 1.47 eV, and without phonons nothing is absorbed between the two.", "The transition across r²SCAN+rVV10's least direct gap is forbidden or nearly so: its Kane energy 2|p|²/m is under 0.01 eV. The first transition at that point whose mean Kane energy is 1 eV or more lies 2.25 eV higher.", "Some polarisation reaches 1 per μm at 1.72 eV, and at 2.16 eV all of them do, a spread of 0.44 eV. By axis, it is first reached at 1.72 eV across c and 2.15 eV along c. In between, the strongest absorption falls back to 0.65 per μm, at 1.96 eV.", "Up to 9 eV, the mean ε₂, smoothed by 0.1 eV, has a peak of 17 at 4.5 eV.", "Light of 589 nm lies above the direct gap, so the index there is the real part of a complex one, which we haven't tested and which can change fast with the wavelength. The mean index rises by 0.2877 from 656 to 486 nm, for an Abbe number of 7.2, which doesn't count, since the crystal absorbs at or near those wavelengths.", "Sunlight (AM1.5G) offers 29.9 mA/cm² above the band gap of 1.47 eV, of which a film 500 nm thick on a mirror, with no reflection at its front, absorbs 17.1 by direct transitions. With only the radiative loss of a perfect absorber with that gap, a film's efficiency would be 18.2%.", "The order of its spins splits polarisations that the given structure makes alike, so the spread of the onsets is unsure, and the birefringence may owe something to that order.", "The remaining notes are on the crystal's structure and ground state.", "The magnetic order is undecided, since the lowest states are too close to rank with confidence.", "The gap depends on the order: in r²SCAN+rVV10 and on the same k-points, another state, with a net moment of 1.0 μB per formula unit, has a gap that is 0.05 eV narrower.", "Beside the open 4f shell of trivalent Ce, the gap in r²SCAN+rVV10 usually opens at the 4f levels, and one of this size was typically a third of HSE06's in our tests."]}, "run_times": {"this_property": ["HSE06 single point with band energies (16 atoms, 24 k-points, bands at 4 k-points, spin-polarised): 27 min on 16 vCPUs (Intel Xeon).", "r²SCAN+rVV10 single point with independent-particle optics, 2 runs (16 atoms, 128 k-points, spin-polarised): 2.4 min (1 k-point for the optics, 74 empty bands) and 55 min (134 empty bands, k·p interpolation between the k-points) on 16 vCPUs (Intel Xeon).", "Together these used 23 vCPU-hours."]}}